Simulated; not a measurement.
{"kind": "a ferroelectric domain wall's energy and its barrier to moving", "material": "ZrO₂", "phase": "the polar orthorhombic phase (Pca2₁), with its long axis a, its polar and spacer layers of oxygen stacked along b, and its polar axis c. Its non-polar parent is taken as the cubic fluorite", "condition": "a bulk crystal strained across its polar axis, by 0% along a and −1.5% along b, with c relaxed, as in a film", "wall": "180° wall on (100), with the tetragonal pattern reversed and the polar layers in register", "domains": "B is A under the operation (a,b,−c) about a cation's site of the cubic fluorite. The tetragonal pattern is the oxygen columns' alternating shift along a.", "route": "As the wall moves, the threefold oxygens pass through the cations' plane, into the next tetrahedron along c.", "method": "Plane-wave PAW DFT at 0 K, with no applied field and no zero-point energy, in our DFT code, whose builds are named with the runs below. The main method is r²SCAN+rVV10, on whose forces the structures were relaxed. The periodic cell has 120 sites and two walls, and is 53 Å long. Its first two vectors are the single domain's, and its third was free, under that domain's own stress, so that the energies are enthalpies. The two domains were joined at a plane and relaxed, from 1 start. The learned potential PET-MAD then relaxed 15 shaken or shifted copies of one wall, and DFT tried 2 of the other forms that it found. The step is a climbing elastic band of 7 images, on which one wall moves by 2.64 Å to its next like place, everywhere at once. PET-MAD relaxed 4 starting paths, and DFT 1 of them, with steps that the potential proposed. For those starts and steps, a rough term for long-range electric fields was added to the potential. All that was done again in r²SCAN and PBEsol, each from its own relaxed crystal. The values in LDA and HSE06 are single points on the main method's structures, stretched to each one's own lattice, which tend to agree better than separate relaxations would. Our DFT code's energies are on a 4×4×1 k-mesh through Γ, where the relaxations had it shifted, at a cutoff of 540 eV (510 in HSE06). Its search for lower electronic states was on for each of those points, which were closed shells, without spin. A real wall moves far more easily, by small nuclei and with the help of heat.", "numerical_checks": "In a few early wurtzites and PbTiO₃, VASP's wall energies and barriers on the same structures lay within 3% of these. In 19 walls a search three times as wide changed no energy by over 0.1%, and lowered no barrier by over 3.4 mJ/m² (7%). In short cells of 17 wurtzites and PbTiO₃ the RPA's wall energies lay 3 to 14% over r²SCAN's, and its barriers within 9%. In AgI, CuI and CuBr its energies were 25 to 290% higher, and its barriers up to 41%. In nine fluorites its energies lay within 3%, but for the Pbca wall's, which were about 10 mJ/m² (35 to 71%) lower, and its barriers were up to 54% higher. In longer cells GaN's values moved by under 1%, and the energy and barrier of PbTiO₃'s 90° wall by 1.5 and 11%.", "series": ["The 180° wall on (100), with the tetragonal pattern reversed and the polar layers in register, moving so that the threefold oxygens pass through the cations' plane, into the next tetrahedron along c, in bulk ZrO₂ that is strained across its polar axis, changing the strain along b"], "lab_check": "No measured wall energy, barrier or binding energy was found for HfO₂ or ZrO₂, so these values are unchecked. Of the first twelve 180° walls calculated in Hf₀.₅Zr₀.₅O₂, the main method's lowest is the one that is locally Pbca, which is the one that has been imaged (PMC8814215). That is a weak test, since earlier calculations agree. A preprint's line scans find more La at two of HfO₂'s walls than in the domains (arXiv:2603.15041), and our mark, set beforehand, was that La paired with a vacancy binds by over 0.05 eV at more than half of the walls. It does so at four of the six that were calculated, one of them by only 0.07 eV, and the other two give no binding, since the vacancy hops. That too is weak, as it tests only a sign, and our rule for telling a hop was settled after those runs.", "wall_energy_mJ_per_m2": {"r²SCAN+rVV10": 195.5, "r²SCAN": 217.5, "PBEsol": 196.0, "LDA": 195.9, "HSE06": 246.3}, "energy_of_the_higher_form_that_the_plain_join_relaxed_to_mJ_per_m2": {"r²SCAN+rVV10": 219.7, "LDA": 226.7, "HSE06": 267.4}, "barrier_to_one_step_mJ_per_m2": {"r²SCAN+rVV10": 28.6, "r²SCAN": 26.7, "PBEsol": 32.5, "LDA": 38.7, "HSE06": 29.7}, "agreement": "The methods agree on the sign of the wall's energy, and span 21% of the largest value. The methods agree on the sign of the barrier, and span 31% of the largest value.", "frame": "The wall lies in the xy plane, with the domain A above it and B below, and a step moves it upwards, so that B grows. From the non-polar parent, A's cations are shifted against its anions towards +x, and B's towards −x, and at a 90° wall both towards +z as well. A row is a line of atoms along x.", "in_r²SCAN+rVV10": {"single_domain": {"lattice_Å": {"a": 5.271, "b": 4.984, "c": 5.109}, "tensile_stress_GPa": {"a": -1.7, "b": -5.1, "c": 0.0}, "change_of_polarisation_as_the_wall_passes_by_Berry_phases_µC_per_cm2": 130.5}, "expansion_across_the_wall_pm": -5, "offset_of_A's_cation_lattice_from_B's_along_x_and_y_pm": [-17, 0], "rows_across_the_wall": {"columns": "element, height above the wall (Å), shift along x (Å) from the middle of its four cations in the cubic parent", "rows": ["O -7.9 0.603", "O -7.9 0.000", "O -5.3 0.615", "O -5.3 -0.003", "O -2.6 0.676", "O -2.6 -0.020", "O 0.0 1.277", "O 0.0 0.000", "O 2.6 -0.676", "O 2.6 0.020", "O 5.3 -0.615", "O 5.3 0.003", "O 7.9 -0.603", "O 7.9 0.000"]}, "bonds_and_charges": {"about": "An ion's neighbours are the counter-ions within 1.27 times the mean of its three shortest bonds.", "in_a_domain": {"Zr": {"ions_by_number_of_neighbours": {"7": 4}, "shortest_mean_longest_bond_Å": [2.024, 2.154, 2.238], "least_and_most_Bader_charge": [2.69, 2.69]}, "O": {"least_and_most_Bader_charge": [-1.35, -1.34]}}, "within_2.9_Å_of_the_wall": {"O": {"least_and_most_Bader_charge": [-1.36, -1.32]}, "Zr": {"ions_by_number_of_neighbours": {"7": 4}, "shortest_mean_longest_bond_Å": [2.011, 2.166, 2.36], "least_and_most_Bader_charge": [2.68, 2.68]}}, "the_same_at_the_top_of_the_step": {"Zr": {"ions_by_number_of_neighbours": {"6": 1, "7": 3}, "shortest_mean_longest_bond_Å": [2.0, 2.157, 2.364], "least_and_most_Bader_charge": [2.68, 2.69]}, "O": {"least_and_most_Bader_charge": [-1.35, -1.32]}}}, "step": {"wall's_area_in_the_cell_Å2": 25.5, "images'_energies_meV": [0, 20, 41, 45, 44, 45, 41, 20, 0], "share_of_the_step's_dipole_by_formal_charges": [0.0, 0.14, 0.26, 0.34, 0.49, 0.66, 0.74, 0.86, 1.0], "furthest_move": "O, by 0.72 Å", "order": "The cell's 2 moving rows go partly out of step.", "field_that_would_tilt_every_image_below_the_start_to_first_order_MV_per_cm": 2.9}}, "in_r²SCAN": {"lattice_Å": {"a": 5.286, "b": 4.996, "c": 5.123}, "tensile_stress_GPa": {"a": -1.6, "b": -5.1, "c": 0.0}, "change_of_polarisation_as_the_wall_passes_by_Berry_phases_µC_per_cm2": 133.5}, "in_PBEsol": {"lattice_Å": {"a": 5.256, "b": 4.974, "c": 5.097}, "tensile_stress_GPa": {"a": -1.7, "b": -4.9, "c": 0.0}, "change_of_polarisation_as_the_wall_passes_by_Berry_phases_µC_per_cm2": 130.5}, "band_edges": {"about": "On the k-mesh, with the potentials lined up in the middles of the domains.", "r²SCAN+rVV10": {"gap_of_a_single_domain_eV": 4.366, "gap_of_the_cell_with_walls_eV": 4.173, "shifts_of_its_valence_and_conduction_edges_eV": [0.13, -0.06]}, "HSE06": {"gap_of_a_single_domain_eV": 5.486, "gap_of_the_cell_with_walls_eV": 5.296, "shifts_of_its_valence_and_conduction_edges_eV": [0.12, -0.07]}}, "structure_in_r²SCAN+rVV10": {"about": "The atoms within 5.5 Å of the plane where the domains were joined, in Å.", "cell": [[5.109, 0.0, 0.0], [0.0, 4.984, 0.0], [-0.066, -0.077, 52.622]], "atoms": ["Zr 0.084 -0.087 -5.075", "Zr 2.635 2.592 -5.416", "O 1.358 3.531 -3.860", "O 3.914 3.538 -4.008", "O -0.572 0.873 -3.268", "O 1.970 0.879 -4.566", "Zr 0.090 2.596 -2.442", "Zr 2.637 -0.089 -2.782", "O 1.348 3.981 -1.256", "O 3.906 3.935 -1.370", "O -0.471 1.672 -0.581", "O 2.006 1.653 -1.955", "Zr 0.115 -0.104 0.174", "Zr 2.635 2.583 -0.156", "O 1.271 3.331 1.320", "O 3.826 3.654 1.320", "O 0.260 0.742 2.068", "O 2.282 0.742 0.571", "Zr -0.092 2.584 2.795", "Zr 2.427 -0.104 2.466", "O 1.194 3.981 3.895", "O 3.746 3.935 4.009", "O 0.536 1.653 4.594", "O 3.013 1.673 3.220", "Zr -0.096 -0.089 5.422", "Zr 2.452 2.596 5.081"]}, "run_times": ["r²SCAN+rVV10 relaxation of the unit cell in our DFT code, with starts or steps proposed by the learned potential PET-MAD, and its Berry phases, 2 runs (12 atoms): 42 to 51 s each on 8 vCPUs (AMD EPYC).", "r²SCAN+rVV10 relaxations and elastic bands of a clean wall in our DFT code, with starts or steps proposed by the learned potential PET-MAD and a rough term for long-range fields (120 atoms): 1,819 s on 16 vCPUs (AMD EPYC).", "r²SCAN+rVV10 single points in our DFT code, with a search for lower electronic states (120 atoms): 2,001 s on 16 vCPUs (Intel Xeon).", "LDA relaxation of the unit cell in our DFT code, with starts or steps proposed by the learned potential PET-MAD, and its Berry phases, 2 runs (12 atoms): 42 to 120 s each on 8 vCPUs (AMD EPYC, Intel Xeon).", "LDA single points in our DFT code, with a search for lower electronic states (120 atoms): 211 s on 16 vCPUs (Intel Xeon).", "HSE06 relaxation of the unit cell in our DFT code, with starts or steps proposed by the learned potential PET-MAD, 2 runs (12 atoms): 51 to 73 s each on 8 vCPUs (AMD EPYC).", "HSE06 single points in our DFT code, with a search for lower electronic states (120 atoms): 3,234 s on 32 vCPUs (AMD EPYC).", "r²SCAN relaxation of the unit cell in our DFT code, with starts or steps proposed by the learned potential PET-MAD, and its Berry phases, 2 runs (12 atoms): 49 to 427 s each on 8 vCPUs (AMD EPYC, Intel Xeon).", "r²SCAN relaxations and elastic bands of a clean wall in our DFT code, with starts or steps proposed by the learned potential PET-MAD and a rough term for long-range fields (120 atoms): 2,065 s on 16 vCPUs (Intel Xeon).", "r²SCAN single points in our DFT code, with a search for lower electronic states (120 atoms): 1,033 s on 16 vCPUs (Intel Xeon).", "PBEsol relaxation of the unit cell in our DFT code, with starts or steps proposed by the learned potential PET-MAD, and its Berry phases, 2 runs (12 atoms): 51 to 59 s each on 8 vCPUs (AMD EPYC).", "PBEsol relaxations and elastic bands of a clean wall in our DFT code, with starts or steps proposed by the learned potential PET-MAD and a rough term for long-range fields (120 atoms): 1,793 s on 16 vCPUs (Intel Xeon).", "PBEsol single points in our DFT code, with a search for lower electronic states (120 atoms): 407 s on 16 vCPUs (AMD EPYC 9755)."]}